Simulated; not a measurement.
{"formula": "La2YS3", "space_group": "I4/mmm", "property": "orbital make-up of the electronic states", "method": {"name": "r²SCAN, with Löwdin's projections of the states", "program": "our DFT code", "known_error": "In our tests on 61 crystals, our DFT code and VASP agreed within 0.05 eV on a centre and 1 point on a share nine times in ten, but another choice of orbitals often changes a share by 10 to 60% of itself, and typically moves a centre by 0.1 eV, or by 0.3 for an early metal's d and 0.7 for a metal's p."}, "notes": ["Our DFT code projects the states on free atoms' orbitals, made orthogonal by Löwdin's method, and our own script averages over energy, so counts and shares are approximate.", "A shell's centre is the mean energy of the middle 80% of its filled states, over all its element's atoms, and its marks are the means around their 10% and 90% points. Its count includes its share of the bonds, so a formally empty shell has one too.", "Energies are from the Fermi level, and states are counted down to −12 eV, or −17 for La 5d, Y 4d and S 3p. A shell may have gaps between its marks, so its centre is a mean and needn't be a level. Weight in a distant band can pull a mark far out, and the centre too.", "Densities of states are of both spins, and are converged to about 5%, except beside narrow peaks and in dips. Those at the Fermi level are averaged over about 0.1 eV, so beside a steep edge they take in its tail.", "The rest of the states lies in shells that aren't named, such as most elements' outer s, or in no orbital, as between the atoms. Most metals' empty p shells aren't projected on, so their neighbours' counts and shares take in part of that weight.", "The d shells of La and Y are wide enough to take in part of the neighbours' states, so their weight in the filled states and at the Fermi level can be too high.", "The f shell of La is empty in the free atom, so its count is mixed in from other states, and its weight in the filled states and at the Fermi level depends much on the projection."], "caution": "The crystal's structure or ground state is in some doubt; see the notes after the results.", "structure": {"cell": {"a": 4.091, "c": 17.279}, "sites": [["La", "4e", 0, 0, 0.3313], ["Y", "2a", 0, 0, 0], ["S", "2b", 0, 0, 0.5], ["S", "4e", 0, 0, 0.1598]], "relaxed_in": "r²SCAN", "starting_structure": "a calculated one from the Alexandria database"}, "values": {"filled_shells": {"La 5d": {"electrons_per_atom": 2.2, "centre_eV": null, "lower_mark_eV": null, "upper_mark_eV": -0.3}, "La 4f": {"electrons_per_atom": 0.2, "centre_eV": -2.46, "lower_mark_eV": -5.2, "upper_mark_eV": -0.1}, "Y 4d": {"electrons_per_atom": 2.0, "centre_eV": null, "lower_mark_eV": null, "upper_mark_eV": -0.3}, "S 3p": {"electrons_per_atom": 4.5, "centre_eV": -4.93, "lower_mark_eV": -5.9, "upper_mark_eV": -4.1}}, "states_at_the_fermi_level_per_eV_per_atom": 0.54, "mean_states_per_eV_per_atom_in_ranges_from_the_fermi_level": {"−1.5 to 0 eV": 0.31, "−0.3 to 0 eV": 0.46, "0 to 0.3 eV": 0.57, "0 to 1.5 eV": 0.79}, "shares_at_the_fermi_level_percent": {"La 5d": 48, "Y 4d": 26, "La 4f": 13, "S 3p": 6, "the rest": 7}, "states_at_the_fermi_level_per_eV_per_atom_of_its_element": {"La 5d": 0.77, "La 4f": 0.21, "Y 4d": 0.85, "S 3p": 0.067}}, "ground_state": {"method": "r²SCAN", "program": "our DFT code", "energy_above_hull_meV_per_atom": 30, "magnetic_order": "none"}, "notes_on_the_results": {"notes": ["Part of La 5d lies far down, among the s bands, which pull its lower mark down to −10.1 eV, and can pull its centre too, which comes out at −3.53 eV, so neither is given as a value.", "Part of Y 4d lies far down, among the s bands, which pull its lower mark down to −10.2 eV, and can pull its centre too, which comes out at −3.71 eV, so neither is given as a value.", "Within 1.5 eV of the Fermi level the density of states, per eV and atom and averaged over about 0.1 eV, is highest (1.48) at the upper end of that range. Within 1.5 eV of the Fermi level it is lowest (0.14) at the lower end of that range.", "The remaining notes are on the crystal's structure and ground state.", "Another structure of this formula, one from OQMD in space group P-3m1, lies 27 meV per atom below the crystal."]}, "run_times": {"this_property": ["Our DFT code, r²SCAN single point with density of states (6 atoms, 9×9×9 k-mesh, 17×17×17 k-mesh for the density of states): 16 s on 16 vCPUs (AMD EPYC)."]}}